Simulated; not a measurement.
{"title": "Solution and diffusion of H in amorphous TaN", "host": "amorphous TaN", "guest": "H", "method": "Plane-wave PAW DFT in VASP 6.6.1, as means over periodic cells of 100 to 120 atoms that learned potentials quenched. The learned potential PET-MAD-S 1.6 mapped the guest's sites and hops. r²SCAN chose among them, and relaxed the lowest site and the highest saddle. PBEsol and RPBE are single points on those structures, scaled to their own volumes of the host, and may themselves prefer others. The searches, relaxations and vibrations used 400 eV, the k-point (¼, ¼, ¼), Gaussian smearing of 0.15 eV and, for most elements, cheaper PAW files. The final single points used 500 eV, a shifted 2×2×2 mesh and smearing of 0.1 eV, extrapolated to none, with the files H_GW, N_GW_new, Ta_pv. Atoms were moved without spin. r²SCAN's final run was repeated from starting moments for the glass alone, and for another structure if that or a rough test of its own gained over 0.01 eV. The lower counts, and the other methods have no spin. r²SCAN favours moments, so a few μB in a cell needn't mean that the real glass is magnetic. The potential's own forces on the glass alone were subtracted from it, and we added weak springs against the glass's rearrangements, which it puts too low. Sites and tops were ranked by DFT's single points, less the potential's estimate of their further relaxation, and it also chose the steps of DFT's relaxations. The highest saddle was converged on DFT's forces, has a negative curvature along its mode, and was relaxed to both sides. The energies of the other sites and tops are r²SCAN's single points at structures that the potential relaxed, and so are too high, and can lie over the converged saddle. The chain's neighbours and jumps are all the potential's, and its sample of places is spread evenly over the potential's ranking.", "lab_check": "This sort of case hasn't been checked against measurements. For H in metallic glasses, the same calculation mostly gave barriers that were too high, by 30 to 80%, and too low a D.", "known_errors": "Six cells with H, O or F were repeated in r²SCAN in four ways: on a 3×3×3 mesh, at 600 eV with more exact PAW files, relaxed on the final settings, and in a second program (our DFT code). The activation energy of diffusion moved by at most 0.08 eV or 6%, and the solution energy by at most 0.03 eV or 14% for H, and 0.11 eV or 3% for O and F. The search can err by more. A harder map, from another seed, changed neither energy in three cells with H. In six with O or F it left the solution energy alone, and changed the activation energy by −7 to +3%, or once by −13% through a fall of the glass's own. In three with Cl it moved the solution energy by −0.9 to +0.2 eV (up to 70%), and the activation energy by −8 to +39%. Relaxing four more sites in DFT gave a lower total energy in 2 of 12 cells with O or F, by 8 and 24% of the activation energy, perhaps through falls of the glass's own. No other guest had these tests. They came before a further search, with the guest in each host atom's place, which a cell names if it had it. Between the cells of one glass, the activation energy of diffusion has a standard deviation of about 15%. The solution energy's is 0.06 eV for H in alloys and 0.2 eV in nitrides and carbides (of a typical 0.4 eV), 0.2 to 0.3 eV for N, O and F (about 10%), 0.3 to 0.4 eV for B, C and Cl (35 to 50%), and 0.2, 0.45 and 0.7 eV for He, S and Ar (about 20%). Br's is 0.7 eV, as large as its typical value. A smaller difference between two hosts may be chance.", "the_host": {"cells": "3 periodic cells with no surface, chosen from four or five for a low energy and no strong Bragg peak, though so small a cell can be partly ordered or demixed. Learned potentials quenched them from the melt (NEP89, under 1 GPa, at about 600 K/ps; PET-MAD-S 1.6 at about 300 K/ps), with springs to keep hot anions from pairing. The learned PET-MAD-S 1.6 annealed each briefly and kept whichever of 430 or more local disturbances, swaps of unlike atoms among them, lowered it, and r²SCAN relaxed it to about zero stress, in our DFT code, which also gave its density and modulus. Such a glass can still settle further, and a deposited film can be more porous, less pure or crystalline.", "atoms_in_a_cell": {"N": 56, "Ta": 56}, "density_g_cm3": 13.41, "rough_bulk_modulus_GPa": 250.0}, "definitions": "The guest is one added, neutral atom in a cell of fixed size. No atom is taken out, so a slow reaction with the film could end lower. Its solution energy is that of the lowest site found, over the glass and one atom's share of H₂ gas, in the same method. The activation energy of permeation is that of the highest saddle on the lowest chain of hops found that repeats without end, in whichever direction is easiest, from the same zero, and can be negative. That of diffusion is the difference of the two. Both are for a dilute guest that has found the lowest site, with no pores, surfaces or other guests, and none of the three includes vibrations. A chain restores the glass once in each period, so any easier way that leaves it changed, as by trading places with its atoms, is missed. Sites at which the potential shows that the glass has had a fall of its own aren't used. Where DFT still finds that the glass's moves at the site or the saddle lower it without the guest, that energy counts from the lower glass. The guest's own damage can hide such a fall, and none is taken out of the total energies of the chain and the other places. Vibrations are the guest's own, harmonic, with the host held, and at the saddle the two highest count. All three can be real there, since the unstable mode also moves the host. A zero-point term is to be added to its energy. D can be off by several orders of magnitude, and by most when cold. It's the chain's mean squared jump times the quantum harmonic rate from the lowest site over the highest saddle, with no tunnelling, no other sites filled and no other saddles. Its mean over the cells is geometric. A partial volume comes from the rise in pressure and the host's rough bulk modulus, and so does the estimated change at a relaxed volume, which isn't included in any value. Neighbours are at most 15% farther than the nearest atom, or 28% once each distance is divided by the sum of the two covalent radii. atoms_near gives the x, y and z from the guest, in Å, of the atoms within 3.4 Å. Charges are Bader's.", "means_over_the_cells": {"solution_energy_eV": {"r²SCAN": -0.37, "PBEsol": -0.44, "RPBE": -0.17}, "activation_energy_of_permeation_eV": {"r²SCAN": 0.92, "PBEsol": 0.68, "RPBE": 1.05}, "activation_energy_of_diffusion_eV": {"r²SCAN": 1.3, "PBEsol": 1.12, "RPBE": 1.22}, "zero-point_terms_eV": {"r²SCAN": {"solution_energy": 0.09, "activation_energy_of_permeation": 0.06, "activation_energy_of_diffusion": -0.03}}, "log10_of_D_in_m²_per_s": {"25 °C": {"r²SCAN": -28.2, "PBEsol": -25.2, "RPBE": -26.9, "spread": 3.0}, "100 °C": {"r²SCAN": -23.8, "PBEsol": -21.4, "RPBE": -22.8, "spread": 2.4}, "400 °C": {"r²SCAN": -15.9, "PBEsol": -14.6, "RPBE": -15.4, "spread": 1.3}}, "log10_of_the_ideal_gas's_pressure_in_bar_that_half_fills_the_lowest_site": {"25 °C": {"r²SCAN": -4.5, "PBEsol": -6.8, "RPBE": 2.3, "spread": 9.1}, "100 °C": {"r²SCAN": -2.2, "PBEsol": -4.1, "RPBE": 3.2, "spread": 7.2}, "400 °C": {"r²SCAN": 1.9, "PBEsol": 0.9, "RPBE": 4.9, "spread": 4.0}}}, "methods_agree_on_the_sign_of": {"solution_energy": true, "activation_energy_of_permeation": true}, "methods'_spread_as_a_%_of_the_activation_energy_of_diffusion": 14, "by_cell": {"cell 1": {"search": "On the potential, 432 starts, 100 shakes of the lower sites and 254 rough paths gave sites at 121 places over 1 Å apart, and 11 saddles. Of its 150 minima, 1 wasn't used, as the glass there had made a move that, on the potential, also lowers it without the guest.", "solution_energy_eV": {"r²SCAN": -0.55, "PBEsol": -0.58, "RPBE": -0.32}, "activation_energy_of_permeation_eV": {"r²SCAN": 1.27, "PBEsol": 0.96, "RPBE": 1.4}, "activation_energy_of_diffusion_eV": {"r²SCAN": 1.83, "PBEsol": 1.54, "RPBE": 1.72}, "r²SCAN": {"lowest_site": {"neighbours_Å": "Ta 1.88, Ta 2.06, Ta 2.22", "charge_e": -0.56, "cell's_moment_μB": {"with_the_guest": 0.0, "glass_alone": 0.0}, "wavenumbers_per_cm": "606, 1172, 1563", "partial_volume_Å³": 0.8, "estimated_change_at_a_relaxed_volume_eV": 0.0, "host's_largest_move_Å": "Ta 0.04", "without_the_guest": "the glass relaxes back", "atoms_near": "Ta -1.64 -0.78 -0.47; Ta -0.28 0.35 2.01; Ta 0.80 -0.18 -2.06; N 2.29 0.43 -0.81; N -1.23 -1.57 1.50; N -1.12 0.49 -2.26; N 1.58 -0.75 2.04; N 1.10 1.97 1.52; N -0.45 -1.92 -1.88; N 0.89 2.44 -1.32; Ta 2.57 -1.34 0.32; Ta -0.36 3.04 0.43; N 1.25 -3.01 0.26; Ta 0.51 -2.51 2.16; Ta 2.51 2.24 0.00"}, "highest_saddle": {"neighbours_Å": "N 1.31, Ta 1.90, Ta 2.38", "charge_e": 0.01, "cell's_moment_μB": {"with_the_guest": 0.0, "glass_alone": 0.0}, "wavenumbers_per_cm": "1288i, 736, 1641", "partial_volume_Å³": -1.2, "estimated_change_at_a_relaxed_volume_eV": 0.01, "host's_largest_move_Å": "N 0.22", "without_the_guest": "the glass relaxes back", "atoms_near": "N 0.85 -0.03 1.00; Ta 1.53 -0.64 -0.92; N -2.02 0.98 -0.48; Ta -0.96 0.38 -2.14; N 0.88 -2.65 -0.62; N 1.06 0.73 -2.59; Ta 1.90 1.79 1.32; Ta 0.27 -0.58 2.90; Ta -1.04 2.78 0.16; Ta -3.08 -0.79 -0.41; N -1.47 0.68 2.77; Ta 1.44 2.46 -1.61; N -1.88 -2.68 -0.26; Ta -0.47 -2.53 -2.14; Ta -0.38 -3.17 1.13"}, "total_energies_over_the_lowest_site's_on_the_searches'_settings_eV": {"an_even_sample_of_the_places": [["4 Ta", 0.66], ["1 N, 2 Ta", 0.83], ["1 N, 2 Ta", 1.02], ["4 Ta", 0.97], ["1 N, 3 Ta", 1.49], ["1 N, 3 Ta", 1.88], ["1 N, 3 Ta", 2.15], ["1 N, 3 Ta", 1.72], ["1 N, 4 Ta", 2.36], ["1 N, 3 Ta", 3.0]], "one_period_of_the_chain": [{"from": "3 Ta", "site_eV": 0.69, "jump_Å": 1.9, "through": "1 N, 2 Ta", "converged_saddle_eV": 1.73}, {"from": "1 N, 2 Ta", "site_eV": 1.45, "jump_Å": 2.1, "through": "1 N, 4 Ta", "top_eV": 1.71}, {"from": "3 Ta", "site_eV": 0.54, "jump_Å": 1.8, "through": "1 N, 3 Ta", "top_eV": 1.19}, {"from": "1 N, 4 Ta", "site_eV": 0.98, "jump_Å": 1.4, "through": "1 N, 3 Ta", "top_eV": 1.47}, {"from": "4 Ta", "site_eV": 1.26, "jump_Å": 1.1, "through": "4 Ta", "top_eV": 1.25}, {"from": "4 Ta", "site_eV": 0.92, "jump_Å": 1.5, "through": "3 Ta", "top_eV": 1.17}, {"from": "4 Ta", "site_eV": 0.6, "jump_Å": 2.7, "through": "2 N, 1 Ta", "top_eV": 1.73}, {"from": "2 Ta", "site_eV": 0.95, "jump_Å": 2.3, "through": "3 Ta", "top_eV": 1.41}, {"from": "2 Ta", "site_eV": 0.53, "jump_Å": 2.6, "through": "1 Ta", "top_eV": 1.26}]}}}, "cell 2": {"search": "On the potential, 443 starts, 100 shakes of the lower sites and 108 rough paths gave sites at 132 places over 1 Å apart, and 20 saddles. No saddles were found to join 3 of the paths that were refined, which count by their highest points.", "solution_energy_eV": {"r²SCAN": -0.26, "PBEsol": -0.32, "RPBE": -0.09}, "activation_energy_of_permeation_eV": {"r²SCAN": 0.67, "PBEsol": 0.32, "RPBE": 0.8}, "activation_energy_of_diffusion_eV": {"r²SCAN": 0.93, "PBEsol": 0.63, "RPBE": 0.89}, "r²SCAN": {"lowest_site": {"neighbours_Å": "Ta 1.86, Ta 1.92", "charge_e": -0.44, "cell's_moment_μB": {"with_the_guest": 0.0, "glass_alone": 0.0}, "wavenumbers_per_cm": "846, 1285, 1554", "partial_volume_Å³": 3.0, "estimated_change_at_a_relaxed_volume_eV": -0.02, "host's_largest_move_Å": "N 0.40", "without_the_guest": "the glass relaxes back", "atoms_near": "Ta 0.69 -0.92 1.46; Ta 1.14 -0.50 -1.47; N -2.21 0.18 0.26; N 2.21 0.26 0.49; N 0.94 -2.28 -0.15; N 1.15 1.58 -1.53; N -0.79 -0.96 -2.16; Ta -1.48 1.32 1.76; N -0.86 -0.43 2.84; Ta -0.84 -2.78 -1.05; N 0.04 2.66 1.60; Ta -2.21 -1.54 1.63; Ta 1.73 1.51 2.40; Ta -2.59 1.87 -0.95; Ta -2.97 -0.98 -1.24"}, "highest_saddle": {"neighbours_Å": "Ta 1.82, Ta 1.83, Ta 1.85", "charge_e": -0.7, "cell's_moment_μB": {"with_the_guest": 0.0, "glass_alone": 0.0}, "wavenumbers_per_cm": "795i, 1684, 2019", "partial_volume_Å³": 1.7, "estimated_change_at_a_relaxed_volume_eV": -0.01, "host's_largest_move_Å": "Ta 0.53", "without_the_guest": "the glass relaxes back", "atoms_near": "Ta -0.58 -1.58 -0.70; Ta 0.30 0.90 -1.57; Ta 0.17 0.12 1.84; Ta -2.18 1.30 0.06; Ta 2.40 -1.14 0.01; N 0.67 -1.12 -2.33; N 2.29 0.54 1.32; N -2.55 -0.93 -0.17; N 0.93 -2.77 -0.17; N -1.88 0.72 2.19; N -1.90 1.10 -2.06; Ta 2.74 1.76 -0.28; Ta 0.42 3.26 0.10; Ta 0.21 -2.67 1.92"}, "total_energies_over_the_lowest_site's_on_the_searches'_settings_eV": {"an_even_sample_of_the_places": [["2 Ta", 0.1], ["4 Ta", 0.64], ["4 Ta", 0.61], ["2 Ta", 0.73], ["2 Ta", 0.97], ["3 Ta", 1.47], ["1 N, 4 Ta", 1.66], ["1 N, 4 Ta", 2.02], ["1 N, 3 Ta", 2.32], ["1 N, 3 Ta", 3.25]], "one_period_of_the_chain": [{"from": "4 Ta", "site_eV": 0.72, "jump_Å": 1.5, "through": "3 Ta", "converged_saddle_eV": 1.03}, {"from": "4 Ta", "site_eV": 0.68, "jump_Å": 1.7, "through": "3 Ta", "top_eV": 1.0}, {"from": "1 N, 4 Ta", "site_eV": 0.82, "jump_Å": 1.3, "through": "3 Ta", "top_eV": 0.93}, {"from": "4 Ta", "site_eV": 0.5, "jump_Å": 1.7, "through": "3 Ta", "top_eV": 1.03}, {"from": "1 N, 4 Ta", "site_eV": 0.9, "jump_Å": 1.9, "through": "3 Ta", "top_eV": 0.97}, {"from": "4 Ta", "site_eV": 0.33, "jump_Å": 1.6, "through": "2 Ta", "top_eV": 0.69}, {"from": "4 Ta", "site_eV": 0.24, "jump_Å": 2.1, "through": "5 Ta", "top_eV": 0.68}, {"from": "4 Ta", "site_eV": 0.57, "jump_Å": 2.7, "through": "3 Ta", "rough_path's_top_eV": 0.95}, {"from": "4 Ta", "site_eV": 0.73, "jump_Å": 2.6, "through": "3 Ta", "rough_path's_top_eV": 0.85}, {"from": "4 Ta", "site_eV": 0.81, "jump_Å": 1.4, "through": "3 Ta", "top_eV": 0.87}, {"from": "4 Ta", "site_eV": 0.58, "jump_Å": 1.5, "through": "3 Ta", "top_eV": 0.78}, {"from": "4 Ta", "site_eV": 0.52, "jump_Å": 1.4, "through": "3 Ta", "top_eV": 0.92}]}}}, "cell 3": {"search": "On the potential, 430 starts, 100 shakes of the lower sites and 195 rough paths gave sites at 118 places over 1 Å apart, and 52 saddles. No saddles were found to join 8 of the paths that were refined, which count by their highest points.", "solution_energy_eV": {"r²SCAN": -0.31, "PBEsol": -0.43, "RPBE": -0.11}, "activation_energy_of_permeation_eV": {"r²SCAN": 0.83, "PBEsol": 0.76, "RPBE": 0.95}, "activation_energy_of_diffusion_eV": {"r²SCAN": 1.14, "PBEsol": 1.19, "RPBE": 1.06}, "r²SCAN": {"lowest_site": {"neighbours_Å": "Ta 1.90, Ta 1.94, Ta 1.98", "charge_e": -0.59, "cell's_moment_μB": {"with_the_guest": 0.0, "glass_alone": 0.0}, "wavenumbers_per_cm": "824, 1206, 1666", "partial_volume_Å³": 2.0, "estimated_change_at_a_relaxed_volume_eV": -0.01, "host's_largest_move_Å": "Ta 0.21", "without_the_guest": "the glass relaxes back", "atoms_near": "Ta -1.81 0.22 -0.54; Ta 1.39 1.30 0.37; Ta -0.05 -1.04 1.68; N 0.56 -2.29 0.20; N 2.01 -0.55 1.25; N -1.03 -1.28 -1.89; N -1.98 -1.36 0.97; Ta 0.62 -0.07 -2.57; N 2.06 0.97 -1.59; N 1.83 -1.71 -2.21; Ta -0.43 1.77 2.82; Ta -1.16 2.85 -1.37; Ta 2.54 -2.20 -0.12"}, "highest_saddle": {"neighbours_Å": "Ta 1.73, Ta 1.80, N 1.88", "charge_e": -0.57, "cell's_moment_μB": {"with_the_guest": 0.0, "glass_alone": 0.0}, "wavenumbers_per_cm": "499i, 1157, 2274", "partial_volume_Å³": 4.2, "estimated_change_at_a_relaxed_volume_eV": -0.03, "host's_largest_move_Å": "N 0.27", "without_the_guest": "the glass relaxes back", "atoms_near": "Ta 0.55 -0.50 1.57; Ta 0.19 -0.80 -1.60; N -1.12 1.09 -1.05; Ta -2.28 -0.37 -0.12; N 0.95 1.49 1.72; N 2.32 -0.74 -0.42; Ta -0.30 2.68 0.33; N -1.86 -1.34 -1.99; Ta 0.06 2.07 -2.36; Ta 2.71 1.11 -1.23; N 1.45 2.66 -1.04; N -0.54 -1.88 2.58"}, "total_energies_over_the_lowest_site's_on_the_searches'_settings_eV": {"an_even_sample_of_the_places": [["3 Ta", 0.2], ["3 Ta", 0.49], ["5 Ta", 0.52], ["3 Ta", 1.18], ["1 N, 4 Ta", 0.85], ["1 N, 3 Ta", 1.36], ["1 N, 4 Ta", 2.01], ["1 N, 3 Ta", 1.75], ["1 N, 3 Ta", 2.19], ["1 N, 4 Ta", 2.57]], "one_period_of_the_chain": [{"from": "3 Ta", "site_eV": 0.5, "jump_Å": 2.2, "through": "1 N, 2 Ta", "converged_saddle_eV": 1.17}, {"from": "4 Ta", "site_eV": 0.45, "jump_Å": 1.2, "through": "4 Ta", "top_eV": 0.69}, {"from": "4 Ta", "site_eV": 0.59, "jump_Å": 1.6, "through": "4 Ta", "top_eV": 0.73}, {"from": "4 Ta", "site_eV": 0.23, "jump_Å": 2.2, "through": "2 N, 2 Ta", "top_eV": 1.08}, {"from": "3 Ta", "site_eV": 0.8, "jump_Å": 2.5, "through": "2 N, 2 Ta", "top_eV": 1.27}, {"from": "1 N, 4 Ta", "site_eV": 0.82, "jump_Å": 1.8, "through": "3 Ta", "top_eV": 1.02}, {"from": "4 Ta", "site_eV": 0.75, "jump_Å": 0.4, "through": "4 Ta", "top_eV": 0.83}, {"from": "4 Ta", "site_eV": 0.47, "jump_Å": 2.3, "through": "1 N, 2 Ta", "top_eV": 1.01}, {"from": "3 Ta", "site_eV": 0.53, "jump_Å": 0.5, "saddle": "none on the potential"}, {"from": "1 N, 3 Ta", "site_eV": 0.65, "jump_Å": 1.0, "through": "1 N, 2 Ta", "top_eV": 1.07}, {"from": "1 N, 3 Ta", "site_eV": 0.85, "jump_Å": 1.5, "through": "2 N, 3 Ta", "top_eV": 0.95}, {"from": "3 Ta", "site_eV": 0.51, "jump_Å": 2.1, "through": "3 Ta", "top_eV": 1.11}, {"from": "1 N, 3 Ta", "site_eV": 1.08, "jump_Å": 1.3, "through": "1 N, 2 Ta", "top_eV": 1.16}, {"from": "1 N, 3 Ta", "site_eV": 0.63, "jump_Å": 2.2, "through": "1 N, 3 Ta", "top_eV": 1.13}, {"from": "4 Ta", "site_eV": 0.52, "jump_Å": 2.1, "through": "3 Ta", "top_eV": 0.92}, {"from": "4 Ta", "site_eV": 0.41, "jump_Å": 1.7, "through": "3 Ta", "top_eV": 0.59}, {"from": "6 Ta", "site_eV": 0.38, "jump_Å": 2.6, "through": "3 Ta", "top_eV": 0.6}, {"from": "3 Ta", "site_eV": 0.12, "jump_Å": 1.1, "through": "1 N, 3 Ta", "top_eV": 0.3}, {"from": "1 N, 3 Ta", "site_eV": 0.31, "jump_Å": 1.3, "through": "2 Ta", "top_eV": 0.37}, {"from": "3 Ta", "site_eV": 0.21, "jump_Å": 2.5, "through": "3 Ta", "rough_path's_top_eV": 0.32}, {"from": "3 Ta", "site_eV": 0.06, "jump_Å": 1.4, "through": "3 Ta", "top_eV": 0.28}, {"from": "4 Ta", "site_eV": 0.22, "jump_Å": 1.7, "through": "1 N, 4 Ta", "rough_path's_top_eV": 0.67}, {"from": "1 N, 3 Ta", "site_eV": 0.61, "jump_Å": 2.1, "through": "2 Ta", "top_eV": 1.25}]}}}}, "run_times": ["r²SCAN relaxation of the glass alone, in VASP, 3 runs (112 atoms): 322 to 523 s each on 16 vCPUs (AMD EPYC, Intel Xeon).", "a map of the guest's sites and hops on the learned potential PET-MAD-S 1.6, 3 runs (113 atoms): 1,833 to 4,909 s each on 32 vCPUs (AMD EPYC, Intel Xeon).", "r²SCAN single points, relaxations and vibrations at the guest's sites, in VASP, 3 runs (113 atoms): 1,248 to 1,790 s each on 32 vCPUs (Intel Xeon).", "final r²SCAN single point without spin, in VASP, 9 runs (112 to 113 atoms): 630 to 1,158 s each on 32 vCPUs (AMD EPYC, Intel Xeon).", "final r²SCAN single point with spin, in VASP, 3 runs (112 atoms): 1,474 to 1,540 s each on 32 vCPUs (AMD EPYC).", "r²SCAN single points with and without spin, in VASP, 6 runs (113 atoms): 447 to 594 s each on 16 vCPUs (AMD EPYC, Intel Xeon).", "final PBEsol single point without spin, in VASP, 9 runs (112 to 113 atoms): 301 to 478 s each on 32 vCPUs (AMD EPYC, Intel Xeon).", "final RPBE single point without spin, in VASP, 9 runs (112 to 113 atoms): 331 to 567 s each on 32 vCPUs (AMD EPYC, Intel Xeon).", "r²SCAN relaxation of the glass with its guest taken out, in VASP, 6 runs (112 atoms): 347 to 778 s each on 16 vCPUs (AMD EPYC).", "r²SCAN single points, saddles and vibrations along the guest's chains of hops, in VASP, 3 runs (113 atoms): 2,395 to 6,311 s each on 32 vCPUs (AMD EPYC, Intel Xeon).", "r²SCAN single points of the guest's gas or crystal, in VASP (2 atoms): 302 s on 16 vCPUs (AMD EPYC).", "PBEsol single points of the guest's gas or crystal, in VASP (2 atoms): 202 s on 16 vCPUs (AMD EPYC).", "RPBE single points of the guest's gas or crystal, in VASP (2 atoms): 217 s on 16 vCPUs (AMD EPYC)."]}